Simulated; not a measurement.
{"material": "amorphous SiO₂/largely crystalline HfO₂ with an oxide layer of 50% Gd and 50% Y", "family": "dipole layers between amorphous silica and largely crystalline hafnia", "design": {"dopant": "Y", "codopant": "Gd", "share": 50}, "added_cations_1e14_per_cm2": {"Gd": 3.63, "Y": 3.63}, "method": "Learned potentials made this structure. NEP89 quenched the two films, and PET-MAD relaxed them, and then, with every mass set to 25 u, melted the middle of the stack at 5000 K, held it at 3200 K for 4.5 ps, cooled it to 1400 K in 9 ps and then to 100 K, and relaxed it. r²SCAN in VASP at 420 eV (PAW, Γ point, dipole correction) then relaxed it for up to 12 steps, towards 0.12 eV/Å. Atoms tagged 0 stayed where the potentials put them, and those tagged 2 moved as one body. A threshold shift is the vacuum step of a blank, which is the same stack with a layer of HfO₂, less this stack's. The learned potential is poor for open 4f shells, so it melted Y in place of Gd, and only the DFT relaxation tells the two apart. There Gd is trivalent, with its 4f electrons held in the core, so their levels are left out of the gap. Our DFT code has no PAW file of Eu, Gd or Yb with 4f in the core, so VASP calculated these cells. The undoped ones are our DFT code's.", "check_against_measurements": "This method missed its check: for six elements, differences between mean shifts were 0.32 V off, where 0.25 was allowed and predicting no change gives 0.44. That supports a large change's direction, and not its size. The other quantities are unchecked. Measured with Gd alone, in other stacks: about −0.35 V from a cap of unknown dose, though +0.11 V without the gate's silicon overlayer (Caraveo-Frescas et al., Applied Physics Letters, 2012). Measured with Y alone, in other stacks: −0.14 V for 0.1 nm of its oxide, and −0.22 V for 0.7 nm (Zheng et al., IEEE Transactions on Electron Devices, 2022).", "limits": "There is no silicon channel, gate metal or fixed charge, and the layer was put at the interface by hand. The potentials have no explicit long-range electrostatics. PET-MAD's energies favour large dipoles more than r²SCAN's do, so it probably exaggerates differences between layers. The slab's free faces can set its gap. The melt's height is fixed by an assumed volume for each oxide, which the added thickness mostly repeats.", "note": "This is one small glass. Its step scatters from glass to glass by 0.6 to 1.2 V, depending on the layer, so only the mean of many is a prediction. A state's shares are of its weight inside VASP's PAW spheres, and another division would give other shares.", "zero_of_the_shifts": "The blank only adds HfO₂ to HfO₂, which should shift nothing, yet its vacuum step lies 0.26 ± 0.05 V from that of the stack with no layer, for an unknown cause. So the zero of these shifts is unsure by about that much, and those from the blank were mostly more negative than the measured ones.", "threshold_shift_of_all_cells_V": {"mean": -0.5, "standard_error": 0.072, "cells": 128, "mean_from_the_stack_with_no_layer": -0.236}, "r2SCAN": {"vacuum_step_hafnia_less_silica_eV": 0.76, "slab_gap_eV": 3.322, "highest_filled_state_shares": {"O": 0.96, "Si": 0.0, "Hf": 0.04, "Y": 0.0, "Gd": 0.0}, "lowest_empty_state_shares": {"O": 0.46, "Si": 0.26, "Hf": 0.0, "Y": 0.0, "Gd": 0.27}, "threshold_shift_V": -2.143, "largest_force_left_eV_per_angstrom": 0.166, "dopants": {"Gd": {"effective_coordination_number": 4.48, "oxygen_bond_angstrom": 2.264, "share_of_its_oxygens_on_Si": 0.75, "share_of_its_oxygens_on_Hf": 0.3}, "Y": {"effective_coordination_number": 6.26, "oxygen_bond_angstrom": 2.335, "share_of_its_oxygens_on_Si": 0.33, "share_of_its_oxygens_on_Hf": 0.71}}, "Si_O_Si_bridges": 41, "oxygens_on_one_Si": 14, "O_O_bonds": 0}, "structure_from_the_learned_potentials": {"cell_angstrom": [10.5, 10.5, 29.0], "elements": "O O O O O O O O Si O Si O O O Si O Si O O Si O Si O O Si Si Si O O O Si O O O Si O Si O O O Si O O O O O O O O Si Si Si Si O Si O O O O Si O O Si O Si O Si O O O Si Si Hf O O Hf Hf O O O O Hf O O O O O Hf O Hf O O O O Hf O O Hf O Hf O Hf O O O O O O Hf O O O O Hf Hf Hf O Hf O O Hf O O O Hf O Hf O O O Hf Hf O O Hf O Hf O O O Hf O Hf O O O Y O O Y Gd Y O Gd O O O O O O Gd O Gd Y", "tags": "00101010110110110010100000011110010101010110100010100010111100111010101121212222121221211112112121121212221122221211212211212212212211211112121111111111111111111111", "positions_angstrom": [[5.346, 7.885, 5.429], [6.791, 5.822, 5.83], [9.928, 7.458, 11.215], [0.037, 2.566, 6.645], [6.435, 6.168, 12.049], [3.437, 4.273, 8.064], [7.041, 6.57, 14.492], [1.665, 0.792, 5.677], [2.243, 6.286, 12.278], [6.856, 0.981, 10.191], [1.586, 2.216, 6.439], [7.098, 4.883, 9.578], [1.234, 9.649, 9.894], [2.336, 8.826, 7.176], [8.151, 0.496, 9.35], [1.918, 3.151, 10.074], [7.77, 0.373, 6.278], [4.191, 5.452, 5.806], [8.924, 5.546, 12.593], [1.474, 7.513, 7.652], [6.031, 2.967, 11.539], [8.383, 5.905, 6.099], [7.542, 0.557, 7.874], [5.347, 9.317, 7.626], [9.937, 8.491, 5.889], [5.214, 8.133, 8.74], [2.143, 9.734, 5.814], [4.673, 4.698, 15.16], [3.665, 5.615, 11.878], [3.802, 8.502, 9.542], [10.204, 10.059, 10.276], [5.153, 6.782, 7.825], [8.458, 3.424, 7.965], [4.568, 0.689, 11.477], [2.932, 2.97, 8.879], [5.249, 8.415, 12.681], [5.375, 6.476, 6.228], [7.807, 8.479, 12.209], [8.534, 5.994, 7.724], [2.181, 7.775, 11.582], [9.028, 3.075, 6.467], [8.706, 2.562, 12.15], [9.671, 4.963, 10.02], [8.937, 9.77, 5.979], [0.927, 5.324, 11.836], [9.098, 7.178, 5.353], [3.725, 9.862, 5.374], [1.899, 6.135, 6.872], [8.818, 9.494, 9.562], [8.52, 4.809, 8.835], [6.404, 7.849, 11.722], [2.922, 4.879, 6.633], [5.168, 9.394, 5.997], [10.449, 7.977, 7.344], [9.438, 8.497, 12.437], [0.84, 8.941, 5.11], [6.182, 7.896, 10.058], [9.701, 1.133, 9.85], [10.02, 9.933, 11.877], [2.036, 0.849, 14.178], [6.382, 10.398, 5.564], [2.355, 1.893, 7.826], [2.28, 8.365, 10.106], [4.502, 2.587, 9.556], [7.23, 2.638, 12.738], [8.192, 1.866, 5.77], [5.43, 1.689, 10.63], [2.261, 3.598, 5.842], [1.644, 7.176, 9.194], [8.988, 4.465, 5.615], [9.947, 5.865, 11.373], [7.464, 5.603, 13.303], [3.915, 2.413, 23.464], [0.051, 9.139, 17.009], [2.626, 4.166, 23.834], [4.012, 7.89, 17.579], [1.249, 4.165, 22.365], [0.127, 9.415, 22.068], [7.907, 5.908, 21.874], [7.901, 9.41, 21.873], [7.963, 5.902, 18.711], [3.911, 9.413, 23.465], [3.935, 1.667, 19.229], [5.38, 5.914, 22.067], [5.066, 7.663, 23.886], [6.398, 4.121, 20.329], [2.653, 9.413, 21.882], [3.842, 4.275, 16.872], [9.297, 8.236, 19.603], [9.323, 4.204, 18.018], [4.061, 6.776, 19.489], [7.871, 7.662, 23.826], [6.842, 0.79, 20.053], [0.112, 5.772, 18.482], [1.248, 7.666, 22.366], [9.367, 4.167, 20.104], [2.62, 0.663, 23.836], [0.6, 9.227, 19.002], [6.586, 7.734, 20.212], [3.917, 5.913, 23.462], [8.401, 4.691, 16.312], [6.5, 4.165, 22.36], [9.321, 0.125, 18.746], [10.312, 7.666, 23.89], [5.067, 4.164, 23.887], [2.623, 7.666, 23.838], [5.365, 2.177, 17.054], [0.915, 0.738, 20.266], [9.16, 9.413, 23.457], [2.657, 5.917, 21.881], [0.129, 2.416, 22.068], [5.376, 9.416, 22.07], [1.784, 4.156, 20.05], [9.162, 2.414, 23.458], [3.667, 0.964, 17.183], [10.254, 0.736, 16.936], [5.063, 0.665, 23.889], [1.979, 2.24, 19.33], [7.87, 0.666, 23.822], [10.31, 0.664, 23.886], [5.916, 5.926, 19.411], [4.542, 9.774, 17.634], [7.873, 4.167, 23.835], [2.152, 8.15, 18.289], [6.493, 0.665, 22.357], [7.904, 2.422, 21.874], [7.62, 9.351, 19.371], [0.132, 5.916, 22.073], [10.314, 4.163, 23.888], [0.945, 7.425, 20.309], [1.246, 0.665, 22.364], [9.161, 5.912, 23.46], [0.912, 0.368, 15.236], [3.633, 8.033, 15.596], [6.496, 7.665, 22.356], [7.721, 2.836, 18.29], [2.16, 6.075, 19.341], [3.452, 1.181, 15.039], [5.664, 6.612, 17.404], [2.655, 2.411, 21.883], [9.485, 6.244, 20.122], [5.377, 2.416, 22.069], [5.858, 2.504, 19.156], [4.936, 4.29, 18.49], [2.575, 2.831, 17.325], [6.559, 1.524, 13.697], [7.182, 2.84, 15.893], [2.23, 6.607, 13.848], [1.516, 1.939, 13.11], [9.126, 1.926, 20.057], [0.338, 2.72, 11.553], [4.48, 6.575, 14.213], [7.366, 8.836, 17.564], [7.686, 6.913, 16.675], [8.822, 1.565, 15.956], [10.007, 8.178, 13.871], [1.77, 0.462, 17.93], [7.108, 4.044, 13.638], [2.542, 9.923, 13.532], [0.019, 2.515, 18.202], [4.744, 10.473, 13.455], [2.762, 5.813, 17.381], [5.251, 4.817, 10.476], [1.36, 8.542, 15.066]]}, "structure_after_r2SCAN": {"cell_angstrom": [10.5, 10.5, 29.0], "elements": "O O O O O O O O Si O Si O O O Si O Si O O Si O Si O O Si Si Si O O O Si O O O Si O Si O O O Si O O O O O O O O Si Si Si Si O Si O O O O Si O O Si O Si O Si O O O Si Si Hf O O Hf Hf O O O O Hf O O O O O Hf O Hf O O O O Hf O O Hf O Hf O Hf O O O O O O Hf O O O O Hf Hf Hf O Hf O O Hf O O O Hf O Hf O O O Hf Hf O O Hf O Hf O O O Hf O Hf O O O Y O O Y Gd Y O Gd O O O O O O Gd O Gd Y", "tags": "00101010110110110010100000011110010101010110100010100010111100111010101121212222121221211112112121121212221122221211212211212212212211211112121111111111111111111111", "positions_angstrom": [[5.346, 7.885, 5.429], [6.791, 5.822, 5.83], [9.918, 7.512, 11.168], [0.037, 2.566, 6.645], [6.6, 6.186, 11.814], [3.437, 4.273, 8.064], [7.087, 6.707, 14.191], [1.665, 0.792, 5.677], [2.342, 6.367, 12.28], [6.804, 0.887, 10.16], [1.586, 2.216, 6.439], [7.1, 4.855, 9.548], [1.254, 9.679, 9.834], [2.336, 8.826, 7.176], [8.136, 0.469, 9.354], [1.886, 3.252, 10.011], [7.77, 0.373, 6.278], [4.191, 5.452, 5.806], [9.049, 5.49, 12.53], [1.474, 7.513, 7.652], [5.936, 2.889, 11.414], [8.383, 5.905, 6.099], [7.542, 0.557, 7.874], [5.347, 9.317, 7.626], [9.937, 8.491, 5.889], [5.214, 8.133, 8.74], [2.143, 9.734, 5.814], [4.858, 4.706, 14.796], [3.736, 5.707, 11.796], [3.811, 8.491, 9.525], [10.226, 10.074, 10.231], [5.153, 6.782, 7.825], [8.458, 3.424, 7.965], [4.512, 0.554, 11.409], [2.932, 2.97, 8.879], [5.26, 8.332, 12.54], [5.375, 6.476, 6.228], [7.815, 8.589, 12.127], [8.534, 5.994, 7.724], [2.192, 7.846, 11.579], [9.028, 3.075, 6.467], [8.584, 2.472, 11.942], [9.715, 4.997, 9.977], [8.937, 9.77, 5.979], [1.019, 5.443, 11.786], [9.098, 7.178, 5.353], [3.725, 9.862, 5.374], [1.899, 6.135, 6.872], [8.847, 9.482, 9.522], [8.52, 4.809, 8.835], [6.471, 7.852, 11.615], [2.922, 4.879, 6.633], [5.168, 9.394, 5.997], [10.449, 7.977, 7.344], [9.43, 8.553, 12.396], [0.84, 8.941, 5.11], [6.259, 7.979, 9.968], [9.69, 1.134, 9.783], [10.054, 9.967, 11.834], [1.952, 0.954, 13.882], [6.382, 10.398, 5.564], [2.355, 1.893, 7.826], [2.293, 8.401, 10.1], [4.446, 2.483, 9.486], [7.142, 2.6, 12.582], [8.192, 1.866, 5.77], [5.352, 1.572, 10.575], [2.261, 3.598, 5.842], [1.651, 7.196, 9.195], [8.988, 4.465, 5.615], [10.034, 5.929, 11.32], [7.538, 5.613, 13.119], [3.802, 2.796, 22.83], [-0.232, 9.333, 16.557], [2.513, 4.549, 23.2], [4.088, 8.306, 17.128], [1.137, 4.548, 21.73], [0.015, 9.798, 21.433], [7.794, 6.291, 21.239], [7.789, 9.793, 21.238], [7.877, 6.2, 18.132], [3.799, 9.796, 22.83], [3.781, 2.022, 18.823], [5.268, 6.297, 21.432], [4.953, 8.046, 23.251], [6.321, 4.514, 19.724], [2.541, 9.796, 21.247], [3.769, 4.36, 16.356], [9.146, 8.509, 19.032], [9.236, 4.479, 17.43], [3.955, 7.111, 18.827], [7.759, 8.045, 23.191], [6.722, 1.137, 19.493], [-0.016, 6.126, 17.795], [1.136, 8.049, 21.731], [9.336, 4.512, 19.517], [2.508, 1.046, 23.201], [0.486, 9.501, 18.432], [6.438, 8.079, 19.574], [3.805, 6.296, 22.828], [8.371, 4.937, 15.745], [6.388, 4.548, 21.725], [9.214, 0.41, 18.262], [10.199, 8.049, 23.255], [4.955, 4.547, 23.252], [2.511, 8.049, 23.203], [5.185, 2.435, 16.689], [0.761, 1.13, 19.697], [9.047, 9.796, 22.822], [2.544, 6.3, 21.246], [0.017, 2.798, 21.434], [5.263, 9.798, 21.435], [1.67, 4.561, 19.41], [9.049, 2.797, 22.823], [3.527, 1.175, 16.88], [10.075, 1.016, 16.448], [4.951, 1.047, 23.254], [1.851, 2.616, 18.857], [7.758, 1.049, 23.187], [10.198, 1.047, 23.251], [5.854, 6.261, 18.753], [4.529, 10.124, 17.512], [7.76, 4.549, 23.2], [2.039, 8.4, 17.369], [6.38, 1.048, 21.722], [7.791, 2.805, 21.239], [7.493, 9.706, 18.838], [0.02, 6.299, 21.438], [10.202, 4.546, 23.253], [0.936, 7.785, 19.612], [1.134, 1.048, 21.729], [9.049, 6.295, 22.825], [0.764, 0.502, 14.871], [3.902, 8.632, 15.136], [6.383, 8.048, 21.721], [7.592, 3.176, 17.799], [2.065, 6.397, 18.571], [3.322, 1.29, 14.797], [5.672, 6.992, 16.748], [2.543, 2.794, 21.248], [9.401, 6.546, 19.524], [5.265, 2.798, 21.434], [5.717, 2.844, 18.717], [4.803, 4.623, 17.963], [2.424, 3.013, 16.875], [6.447, 1.574, 13.604], [6.977, 3.114, 15.525], [2.37, 6.688, 13.847], [1.49, 2.096, 12.867], [9.03, 2.252, 19.496], [0.207, 2.856, 11.414], [4.68, 6.766, 14.222], [7.232, 9.258, 17.009], [7.962, 7.4, 16.198], [8.691, 1.858, 15.485], [9.949, 8.188, 13.843], [1.637, 0.616, 17.464], [7.084, 4.078, 13.358], [2.436, 10.028, 13.265], [-0.093, 2.792, 17.636], [4.666, 10.336, 13.485], [2.776, 6.01, 16.688], [5.199, 4.769, 10.42], [1.369, 8.674, 15.001]]}, "run_times": ["melt and quench of 2 cells with the learned potential PET-MAD, 64 runs (164 atoms): 1,919 to 4,267 s each on 4 vCPUs (AMD EPYC, Intel Xeon).", "r²SCAN relaxation in VASP, 128 runs (164 atoms): 941 to 3,904 s each on 16 vCPUs (AMD EPYC, Intel Xeon).", "HSE06 single point in VASP, 4 runs (164 atoms): 1,253 to 2,311 s each on 16 vCPUs (AMD EPYC, Intel Xeon)."]}